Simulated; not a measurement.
{"formula": "FeRh2", "space_group": "I4_1/amd", "property": "band gap", "method": {"name": "HSE06, without phonons or spin–orbit coupling", "program": "dft", "known_error": "In our tests HSE06 closed several narrow gaps, of up to 0.3 eV, and an optical one of 0.75 eV. A zero can also be false where the real crystal has a lower symmetry."}, "notes": ["The remaining notes are on the crystal's structure and ground state.", "r²SCAN puts the magnetic metals Cr, Fe and Co too low in energy beside many of their compounds, so one that has been made can seem unstable, most of all where that element is among its competing phases.", "r²SCAN can give a metal moments that are too large, or that the real one lacks, and can choose the wrong order."], "structure": {"origin_choice": 2, "cell": {"a": 3.735, "c": 23.037}, "sites": [["Fe", "8e", 0, 0.25, 0.2936], ["Rh", "8e", 0, 0.25, 0.1254], ["Rh", "8e", 0, 0.25, 0.7917]], "relaxed_in": "r²SCAN", "starting_structure": "a calculated one from the Alexandria database"}, "values": {"band_gap_eV": 0.0}, "ground_state": {"method": "r²SCAN", "program": "dft", "energy_above_hull_meV_per_atom": 62, "band_gap_eV": 0.0, "magnetic_order": "antiferromagnetic"}, "run_times": {"this_property": ["HSE06 single point with band energies (12 atoms, 147 k-points, bands at 7 k-points, spin-polarised): 3.2 min on 16 vCPUs (Intel Xeon).", "HSE06 single point (12 atoms, 147 k-points, spin-polarised): 2.0 min on 16 vCPUs (Intel Xeon).", "Together these used 85 vCPU-minutes."]}}